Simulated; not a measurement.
{"formula": "TaRuAs", "space_group": "F-43m", "property": "surface energy and band edges", "of": {"face": "(1 1 0)", "termination": "TaRuAs, with TaRuAs at 2.10 Å beneath it as cut"}, "method": {"name": "r²SCAN on a slab, with HSE06 for the band edges that are marked so", "program": "dft", "known_error": "In our tests on ten faces, ionisation energies were on average 0.4 eV off in HSE06 and 0.8 in r²SCAN, and up to 1.1 and 1.7 too low (MgO), and seven faces' affinities 0.3 and 0.4 eV off on average, and up to 0.9 and 1.2; the surface energy is untested."}, "notes": ["The band edges given are the crystal's own.", "The surface stress is rough: in our test on one face of a metal, it went from 0.8 to 1.9 N/m with the mesh and the thickness.", "The cut breaks 16.1 Ta–As (2.97 Å), 8.0 Ru–As (2.57 Å) and 8.0 Ta–Ru (2.57 Å) bonds per nm², for the two new faces together.", "The slab is bare and stoichiometric. A learned potential (PET-OMat) chose its cut and starting positions, from which r²SCAN relaxed it, with its middle held. A reconstruction may have been missed.", "The values leave out spin–orbit coupling."], "caution": "Some of these results are doubtful; see the notes after them.", "values": {"surface_energy_J_per_m2": 2.17, "ionisation_energy_eV": 4.27, "electron_affinity_eV": 3.39, "ionisation_energy_hse06_eV": 4.34, "electron_affinity_hse06_eV": 3.01, "work_function_eV": 4.08, "gap_at_face_eV": 0.0, "tensile_surface_stress_averaged_over_directions_N_per_m": 2.7, "outer_atoms_move_out_from_slab_middle_A": {"Ta": -0.08, "Ru": -0.07, "As": 0.07}}, "structure": {"cell": {"a": 5.934}, "sites": [["Ta", "4a", 0, 0, 0], ["Ru", "4c", 0.25, 0.25, 0.25], ["As", "4b", 0.5, 0.5, 0.5]], "relaxed_in": "r²SCAN", "starting_structure": "a calculated one from the Alexandria database", "slab": {"atoms": 30, "thickness_A": 21.0, "surface_cell": {"a": 4.2, "b": 5.93, "gamma": 90.0}}}, "ground_state": {"method": "r²SCAN", "program": "dft", "energy_above_hull_meV_per_atom": 0, "magnetic_order": "none"}, "notes_on_the_results": {"notes": ["The face has states of its own at the Fermi level. Moments or a larger reconstruction could open a gap and lower the energy.", "The band edges in HSE06 rest on its gap for the crystal, of 1.33 eV. In our tests on eight semiconductors of Ru or Ir, HSE06's gaps were 0.3 eV wider than measured on average, and r²SCAN's were the nearer in six.", "HSE06 was run on a mesh that is coarse for a slab with no gap, so its band edges are less sure.", "The remaining notes are on the crystal's structure and ground state.", "At its size, the gap in r²SCAN is typically 20 to 40% too narrow, by our tests, and can be under half the real one."]}, "run_times": {"this_property": ["The learned potential PET-OMat, first guess at the structure, which DFT may not use (3 atoms): 11 s on 4 vCPUs (AMD EPYC).", "The learned potential PET-OMat, screening and relaxations of candidate slabs, 3 runs (at most 128 atoms): from 33 s (1 face) to 2.8 min (7 faces) on 16 vCPUs (AMD EPYC), summing to 4.0 min.", "r²SCAN single point, 11 runs: from 10 s (3 atoms, 490 k-points) to 99 s (6 atoms, 2,002 k-points) on 4 vCPUs (AMD EPYC), summing to 7.3 min.", "r²SCAN single point, 8 runs (cell with vacuum): from 19 s (21 atoms, 169 k-points) to 1.7 min (42 atoms, 100 k-points) on 16 vCPUs (AMD EPYC), summing to 6.8 min.", "r²SCAN relaxation in a fixed cell (15 atoms, 36 k-points, cell with vacuum, 5 steps): 24 s on 4 vCPUs (AMD EPYC).", "r²SCAN relaxation in a fixed cell, 8 runs (cell with vacuum): from 9 s (15 atoms, 81 k-points, 5 steps) to 44 s (30 atoms, 63 k-points, 4 steps) on 16 vCPUs (AMD EPYC), summing to 3.9 min.", "HSE06 single point with band energies (3 atoms, 7×7×7 k-mesh, bands at 4 k-points): 11 s on 16 vCPUs (AMD EPYC).", "r²SCAN single point with band energies (3 atoms, 7×7×7 k-mesh, bands at 1 k-point): 4 s on 4 vCPUs (AMD EPYC).", "HSE06 single point, 3 runs (cell with vacuum): from 35 s (15 atoms, 25 k-points) to 2.5 min (30 atoms, 16 k-points) on 16 vCPUs (AMD EPYC), summing to 4.6 min.", "Together these used 5.7 vCPU-hours.", "These runs were for 4 cuts of its faces together."]}}